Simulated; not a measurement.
{"formula": "K3Ti8O17", "space_group": "Cm", "property": "refractive index and optical absorption", "method": {"name": "r²SCAN+U by independent particles, moved to HSE06's gap, without excitons, local fields, phonons or spin–orbit coupling", "program": "dft", "known_error": "We have no test on magnets, and in our tests on 54 other crystals with direct gaps over 1.2 eV, it missed the refractive index measured below the gap by 3% on average."}, "notes": ["In a magnet one shift for all transitions is crude, and those within an ion's own shell, which colour many such crystals, are missing.", "HSE06 can hold up moments and open a false gap in a compound that is really a metal, as many with one d electron or a mixed valence are.", "The onsets share the error of HSE06's gap. In our tests on seven magnetic oxides of Ti or V, HSE06's gap was 0.9 to 2.2 eV wider than the measured one.", "The remaining notes are on the crystal's structure and ground state.", "r²SCAN+U can choose the wrong magnetic order, or give one to a crystal that really has none.", "A U can give moments to a compound with one d electron that really has none, as it does the metal SrVO₃, and VO₂, whose ions really pair."], "caution": "The crystal's structure or ground state is in some doubt; see the notes after the results.", "structure": {"cell": {"a": 15.746, "b": 3.805, "c": 12.107, "beta": 94.95}, "sites": [["K", "2a", 0, 0, 0], ["K", "2a", 0.0484, 0, 0.2918], ["K", "2a", 0.1159, 0, 0.6584], ["Ti", "2a", 0.3153, 0, 0.0049], ["Ti", "2a", 0.3593, 0, 0.2588], ["Ti", "2a", 0.4067, 0, 0.5098], ["Ti", "2a", 0.4491, 0, 0.7643], ["Ti", "2a", 0.6705, 0, 0.9098], ["Ti", "2a", 0.7094, 0, 0.1603], ["Ti", "2a", 0.7547, 0, 0.4143], ["Ti", "2a", 0.8012, 0, 0.6675], ["O", "2a", 0.1973, 0, 0.9275], ["O", "2a", 0.2433, 0, 0.1622], ["O", "2a", 0.2853, 0, 0.4032], ["O", "2a", 0.3303, 0, 0.6486], ["O", "2a", 0.3849, 0, 0.8999], ["O", "2a", 0.4077, 0, 0.1291], ["O", "2a", 0.4503, 0, 0.3699], ["O", "2a", 0.4939, 0, 0.6119], ["O", "2a", 0.5541, 0, 0.8342], ["O", "2a", 0.6177, 0, 0.0677], ["O", "2a", 0.666, 0, 0.3013], ["O", "2a", 0.7093, 0, 0.5443], ["O", "2a", 0.7305, 0, 0.7694], ["O", "2a", 0.7879, 0, 0.0255], ["O", "2a", 0.8319, 0, 0.2696], ["O", "2a", 0.873, 0, 0.5095], ["O", "2a", 0.9205, 0, 0.7494]], "relaxed_in": "r²SCAN+U (U = 1.4 eV on Ti)", "starting_structure": "a calculated one from the Materials Project"}, "values": {"refractive_index_at_long_wavelengths": 2.18, "electronic_permittivity": 4.77, "refractive_index_at_589_nm": 1.96, "refractive_index_at_589_nm_by_polarisation": {"perpendicular to the bc plane": 1.49, "along b": 2.05, "along c": 2.33}, "birefringence_at_long_wavelengths": 0.22, "birefringence_at_589_nm": 0.843, "abbe_number": null, "onset_of_direct_absorption_at_1_per_μm_eV": 1.53, "onset_above_band_gap_eV": 0.22, "onset_of_direct_absorption_at_10_per_μm_eV": 1.85, "direct_absorption_at_589_nm_per_μm": 9.0, "efficiency_of_an_ideal_solar_cell_0.5_μm_thick_by_direct_absorption_percent": 25.3}, "ground_state": {"method": "r²SCAN+U", "program": "dft", "energy_above_hull_meV_per_atom": 0, "magnetic_order": "ferromagnetic", "kind_of_order_is_decided_in_this_method": false}, "notes_on_the_results": {"notes": ["Every transition is moved up by 0.63 eV, which makes the least direct gap 1.32 eV, as in HSE06. That is also its band gap, to within 0.02 eV.", "The transition across r²SCAN+U's least direct gap, at Γ, is forbidden or nearly so: its Kane energy 2|p|²/m is under 0.01 eV. No transition at that point up to 3.0 eV higher has a mean Kane energy of 1 eV.", "Some polarisation reaches 1 per μm at 1.51 eV, and at 1.62 eV all of them do, a spread of 0.12 eV. The first polarisation lies at 42° from a and the last at 11° from c, 64° apart.", "Up to 8 eV, the mean ε₂, smoothed by 0.1 eV, has peaks of 2.2 at 1.9 eV, 1.0 at 2.7 eV and 6.2 at 5.6 eV.", "Light of 589 nm lies above the direct gap, so the index there is the real part of a complex one, which we haven't tested and which can change fast with the wavelength. The mean index doesn't rise from 656 nm to 486, where it is 2.25 and 2.24, so it has no Abbe number.", "The mean indices, the absorption, its onsets and the efficiency are from n and k averaged over the three principal polarisations, whose permittivities are the eigenvalues of the complex tensor. The electronic permittivity is the mean of those eigenvalues in the static limit, and so needn't be the mean index squared. At 589 nm the three polarisations have indices of 1.49, 2.05 and 2.33, and coefficients 4πk/λ of 23, 0.97 and 3.4 per μm. The onsets that are given for single polarisations are for linear ones, which needn't be these. Where the polarisations differ much, a real film or powder can be far from their mean, depending on its grains' size and orientation.", "Sunlight (AM1.5G) offers 35.6 mA/cm² above the band gap of 1.31 eV, of which a film 500 nm thick on a mirror, with no reflection at its front, absorbs 27.2. With only the radiative loss of a perfect absorber with that gap, a film's efficiency would be 25.3%.", "The remaining notes are on the crystal's structure and ground state.", "The magnetic order is undecided, since the lowest states are too close to rank with confidence."]}, "run_times": {"this_property": ["HSE06 single point with band energies (28 atoms, 24 k-points, bands at 3 k-points, spin-polarised): 2.7 min on 16 vCPUs (Intel Xeon).", "r²SCAN+U single point with independent-particle optics (28 atoms, 120 k-points, 60-point k-mesh for the optics, 233 bands, k·p interpolation between the k-points, spin-polarised): 2.6 min on 16 vCPUs (Intel Xeon).", "r²SCAN+U single point with independent-particle optics (28 atoms, 120 k-points, 1 k-point for the optics, 76 empty bands, spin-polarised): 70 s on 16 vCPUs (AMD EPYC).", "Together these used 1.7 vCPU-hours."]}}